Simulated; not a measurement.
{"formula": "K2BiNpO6", "space_group": "Fm-3m", "property": "electric field gradients and quadrupole couplings", "method": {"name": "r²SCAN", "program": "dft", "known_error": "In our tests on 74 crystals, 83 quadrupole couplings of various elements lay typically 10% from the measured ones, and within 25% four times in five, though small ones can be far off."}, "notes": ["The gradients are for atoms at rest. Vzz is the tensor's principal value of largest size. A coupling is the size of eQVzz/h, for the isotope's tabulated quadrupole moment Q (Stone, IAEA, INDC(NDS)-0833, 2021).", "Spin–orbit coupling is left out, which can move the gradients at and beside Bi and Np. In our tests it moved some heavy elements' by next to nothing, and Bi's in Bi₂Se₃ by over half.", "The remaining notes are on the crystal's structure and ground state.", "Where empty 5f levels set the gap, that in r²SCAN can be far narrower than a hybrid functional's, and we haven't tested it against measurement.", "With spin–orbit coupling a gap in r²SCAN is usually too narrow, so it needn't be nearer the real one than the gap without."], "values": {"sites": {"K": {"Vzz_1e21_V_per_m2": 0.0}, "Bi": {"Vzz_1e21_V_per_m2": 0.0}, "Np": {"Vzz_1e21_V_per_m2": 0.0}, "O": {"Vzz_1e21_V_per_m2": 5.96, "asymmetry": 0.0, "Vzz_axis": "along ⟨100⟩ (towards a neighbouring Np)", "isotope": "17O", "quadrupole_coupling_size_MHz": 3.69, "highest_NQR_line_MHz": 1.11}}}, "structure": {"cell": {"a": 8.655}, "sites": [["K", "8c", 0.25, 0.25, 0.25], ["Bi", "4a", 0, 0, 0], ["Np", "4b", 0.5, 0.5, 0.5], ["O", "24e", 0.2669, 0, 0]], "relaxed_in": "r²SCAN", "starting_structure": "a calculated one from the Alexandria database"}, "ground_state": {"method": "r²SCAN", "program": "dft", "energy_above_hull_meV_per_atom": 36, "magnetic_order": "none"}, "notes_on_the_results": {"notes": ["Among the atoms of O, Vzz lies along 3 different directions.", "By Löwdin's projections, O's p orbital along the axis of Vzz holds 1.47 electrons, and the two across it 1.69 each on average. These counts move charge from anions to cations, so they compare only between sites with like neighbours, and to about 0.03 electron. In our tests such counts followed large changes of a gradient, but not always those of about 10%."]}, "run_times": {"this_property": ["r²SCAN single point with electric field gradients (10 atoms, 6×6×6 k-mesh): 9 s on 4 vCPUs (Intel Xeon).", "r²SCAN single point (10 atoms, 6×6×6 k-mesh): 11 s on 4 vCPUs (Intel Xeon).", "Together these used 80 vCPU-seconds."]}}